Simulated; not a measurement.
{"formula": "Ba2MnSbO6", "space_group": "I4/mmm", "property": "magnetic ground state among collinear orders", "method": {"name": "r²SCAN+U (U = 1.7 eV on Mn)", "program": "dft", "known_error": "On oxides and halides with a U in our tests, it told rightly whether a magnet has a net moment or is an antiferromagnet in 158 of 184, missed measured ordered moments by 0.3 μB on average, and gave an order to 10 of 11 that really have none. Its competing phases and elements may have used one too. Put on one zero, their energies agreed within 0.13 meV per atom in nine of ten, but about one magnetic run in fifty ended in another state."}, "notes": ["The moments are spins alone, and a site's is that within a sphere whose radius is about 0.4 of its atom's shortest bond.", "The values with spin–orbit coupling rest on a further run, with no atom moved and the spins started along c. All the others leave it out.", "In our tests on oxides, the gap in r²SCAN with a U missed measured ones by 0.5 eV on average, and was about as often too wide as too narrow."], "caution": "Some of these results are doubtful; see the notes after them.", "structure": {"cell": {"a": 5.624, "c": 8.525}, "sites": [["Ba", "4d", 0, 0.5, 0.25], ["Mn", "2a", 0, 0, 0], ["Sb", "2b", 0, 0, 0.5], ["O", "4e", 0, 0, 0.271], ["O", "8h", 0.2454, 0.2454, 0]], "relaxed_in": "r²SCAN+U (U = 1.7 eV on Mn)", "starting_structure": "a calculated one from the Open Quantum Materials Database"}, "values": {"magnetic_order": "ferromagnetic", "kind_of_order_is_decided_in_this_method": true, "net_moment_μB_per_formula_unit": 4.0, "magnetisation_T": 0.35, "site_moments_μB": {"Mn": 3.39}, "with_spin_orbit": {"sizes_of_spin_moments_μB": {"Mn": 3.38}, "net_spin_moment_μB_per_formula_unit": 4.0}, "without_it_on_the_same_k_points": {"sizes_of_spin_moments_μB": {"Mn": 3.39}, "net_spin_moment_μB_per_formula_unit": 4.0}, "list_of_orders": [{"order": "parallel spins", "energy_meV_per_magnetic_atom": 0}, {"order": "spins opposed in half of the Mn–Mn pairs at 5.62 Å and 1/4 at 5.83 Å", "energy_meV_per_magnetic_atom": 6.8}, {"order": "spins opposed in all of the Mn–Mn pairs at 5.62 Å and half at 5.83 Å", "energy_meV_per_magnetic_atom": 13.9}, {"order": "spins opposed in half of the Mn–Mn pairs at 5.62 Å and half at 5.83 Å", "energy_meV_per_magnetic_atom": 14.0}]}, "ground_state": {"method": "r²SCAN+U", "program": "dft", "energy_above_hull_meV_per_atom": 0}, "notes_on_the_results": {"notes": ["By their coarse meshes of k-points, the list's energies can be several meV off.", "This is the lowest state found from five collinear starts. The list's distances and energies, per Mn, are from rougher runs with fewer k-points, on the structure relaxed from parallel spins. With the two compared states relaxed and with the full k-points, the best other state of short period lies 13.3 meV per Mn higher. An order that turns over less often, as with two layers up and two down, lies closer to parallel spins, at +6.7 meV per Mn with the full k-points, but isn't counted as the best other state. The gap depends on the magnetic order: on the k-points of the final runs in r²SCAN+U, an order with opposed spins at +13.3 meV per Mn has a gap about 1.0 eV wider than the given order's. The list leaves out further states, from +32 up.", "The electrons with a U may settle in several states, and this is the lowest that a search found in this cell."]}}